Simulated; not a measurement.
{"subject": "Segregation of Mo in place of Cu to the coincidence interface of Al-terminated θ-CuAl2(001) with O-terminated α-quartz SiO2(0001)", "series": ["Guests in place of Cu at the coincidence interface of Al-terminated θ-CuAl2(001) with O-terminated α-quartz SiO2(0001), in which the guest changes", "Mo in place of Cu at the interfaces of CuAl2 (θ phase), in which the other material or the faces that meet changes"], "method": "Plane-wave PAW r²SCAN, at a cutoff of 540 eV, with no spin–orbit coupling, zero-point energy or entropy. The periodic cell has 175 sites and one guest for every 1.08 nm² of the interface, 8.5 Å from its images. Its size is fixed, and its second interface, whose atoms are held, is 12.2 Å away across the CuAl2. The learned potential PET-MAD proposed forms at the interface from 35 starts. r²SCAN relaxed 6 of those forms, mostly the likeliest to be lowest. The perfect crystal, in a cell of 96 sites, was searched likewise. Throughout, the perfect crystal included, the guest replaces one Cu atom. It may prefer another sort of site, which isn't compared here. A guest beside a vacancy wasn't tried, and a large one may lie lower there. Nor was it tried on the sites of the SiO2 or inside that, where it may lie lower. Relaxations ran to 0.015 eV/Å, looser than the program's default, on 4 k-points with a Gaussian smearing of 0.25 eV. Each energy is a single point on 22 k-points, at a smearing of 0.15 eV, with a search for lower electronic states, extrapolated to no smearing. In those the program solves a few k-points and interpolates to the rest, which isn't its default, and the search's trials take a coarser mesh. The other cells' meshes are about as dense. The other methods are such single points on r²SCAN's lowest structures, scaled to their own volume of CuAl2: PBEsol (510 eV, lengths × 1.0011) and RPBE (510 eV, lengths × 1.0199). Neighbours are an element's atoms up to 1.25 times as far as its nearest. A Bader charge is left out where the program warned that the basins are ill-defined. A segregation energy is a form's energy less that of the guest's lowest form in the perfect crystal, so a negative one means that the interface binds it. Whether the guest would dissolve or precipitate isn't tested.", "known_errors": "In our tests on 6 cases at interfaces, twice the area moved the lowest segregation energy by 0.04 eV on average (8% of the mean size, and at most 0.11 eV), and the change in the work of separation by 0.07 eV on average (8% of the mean size, and at most 0.18 eV). Harder searches on other potentials found a form over 0.05 eV lower, in the bulk or at the interface, in none of 20 random cases, and on the faces in 4 of 20. None of those tests had a compound wire or SiO2. ", "lab_check": "Too few measurements could be compared to pass or fail our segregation energies at interfaces. Against the only one, a loosely measured enthalpy at Al's interface with Al₂O₃, r²SCAN bound the guest too weakly, by 57% of the measured size.", "clean_interface": {"method": "r²SCAN", "surface_cells_of_wire_and_partner": [3, 5], "angle_between_their_shortest_lattice_vectors_deg": 15.0, "wire_strain_percent": 0, "partner_principal_strains_percent": [3.5, -0.4], "wire_thickness_A": 12.2, "partner_thickness_A": 10.4, "wire_atoms_in_a_full_layer": 18, "wire_atoms_added_at_the_interface": 0, "wires_outer_layers": [{"atoms": 18, "spacing_from_the_partners_first_layer_A": 1.9}], "pairs_across_the_interface": {"Al-O": {"shortest_A": 1.76, "within_2.24_A": {"pairs_per_nm2": 16.7, "mean_A": 1.89}}, "Al-Si": {"shortest_A": 2.87}, "Cu-O": {"shortest_A": 3.07}, "Cu-Si": {"shortest_A": 4.09}}, "work_of_separation_J_m2": 5.77, "work_of_adhesion_against_a_perfect_face_J_m2": 5.77, "work_of_parting_one_layer_within_the_wire_J_m2": 2.42, "bonds_that_the_partners_bare_face_formed_A": {"O-O": [1.45, 1.6, 1.61, 1.61]}, "partner": "Every layer of it has distorted, by 0.38 to 1.07 Å.", "found_by": "learned potentials' searches over translations and the number of the wire's formula units, with the lowest forms relaxed in r²SCAN. The orientation and termination were chosen, and the interface was kept sharp."}, "in_the_perfect_crystal": [{"form": "in place of Cu", "r²SCAN": {"site_without_the_guest": {"neighbours": "2 Cu at a mean 2.40 Å and 8 Al at a mean 2.56 Å", "Voronoi_volume_A3": 12.1}, "guest_to_neighbours_A": {"Cu": [2.47, 2.47], "Al": [2.6, 2.6, 2.6, 2.6, 2.6, 2.6, 2.61, 2.61]}, "guest_Voronoi_volume_A3": 12.9, "largest_move_of_the_host_A": 0.07, "guest_Bader_charge_e": -2.97, "guest_Hirshfeld_moment_muB": 0.0}, "PBEsol": {"guest_Hirshfeld_moment_muB": 0.0}, "RPBE": {"guest_Hirshfeld_moment_muB": 0.0}}], "at_the_interface": [{"form": "in place of Cu, 1.9 Å from the plane", "such_places_per_nm2": 0.93, "r²SCAN": {"site_without_the_guest": {"neighbours": "7 Al at a mean 2.59 Å and 1 Cu at a mean 2.58 Å", "Voronoi_volume_A3": 15.6}, "guest_off_that_site_A": 0.31, "guest_to_neighbours_A": {"Al": [2.49, 2.56, 2.6, 2.61, 2.65, 2.65, 2.67, 2.72], "Cu": [2.68]}, "guest_Voronoi_volume_A3": 14.9, "largest_move_of_the_host_A": 0.62, "guest_Bader_charge_e": -2.66, "guest_Hirshfeld_moment_muB": 0.0, "segregation_energy_eV": -1.22}, "PBEsol": {"guest_Hirshfeld_moment_muB": 0.0}, "RPBE": {"guest_Hirshfeld_moment_muB": 0.0}}, {"form": "in place of Cu, 1.9 Å from the plane (the roomiest site)", "such_places_per_nm2": 0.93, "r²SCAN": {"site_without_the_guest": {"neighbours": "8 Al at a mean 2.65 Å, 1 Cu at a mean 2.55 Å and 3 O at a mean 3.52 Å", "Voronoi_volume_A3": 15.7}, "guest_off_that_site_A": 0.34, "guest_to_neighbours_A": {"Al": [2.59, 2.63, 2.63, 2.64, 2.71, 2.73, 2.75, 2.79], "Cu": [2.71], "O": [3.52, 3.58, 3.89, 4.1, 4.16, 4.21, 4.23]}, "guest_Voronoi_volume_A3": 16.5, "largest_move_of_the_host_A": 0.41, "guest_Hirshfeld_moment_muB": 0.37, "segregation_energy_eV": -0.81}}, {"form": "in place of Cu, 2.1 Å from the plane", "such_places_per_nm2": 0.93, "r²SCAN": {"site_without_the_guest": {"neighbours": "1 Cu at a mean 2.37 Å, 7 Al at a mean 2.46 Å and 3 O at a mean 3.41 Å", "Voronoi_volume_A3": 12.9}, "guest_off_that_site_A": 0.82, "guest_to_neighbours_A": {"Al": [2.46, 2.52, 2.55, 2.55, 2.63, 2.69, 2.74, 2.89], "Cu": [2.67]}, "guest_Voronoi_volume_A3": 14.5, "largest_move_of_the_host_A": 0.98, "guest_Bader_charge_e": -2.85, "guest_Hirshfeld_moment_muB": 0.0, "segregation_energy_eV": -0.79}}, {"form": "in place of Cu, 2.1 Å from the plane", "such_places_per_nm2": 0.93, "r²SCAN": {"site_without_the_guest": {"neighbours": "7 Al at a mean 2.58 Å, 1 Cu at a mean 2.49 Å and 4 O at a mean 3.64 Å", "Voronoi_volume_A3": 15.2}, "guest_off_that_site_A": 0.31, "guest_to_neighbours_A": {"Al": [2.48, 2.49, 2.59, 2.59, 2.67, 2.72, 2.78, 2.89], "Cu": [2.69]}, "guest_Voronoi_volume_A3": 15.6, "largest_move_of_the_host_A": 0.63, "guest_Bader_charge_e": -2.47, "guest_Hirshfeld_moment_muB": 0.0, "segregation_energy_eV": -0.66}}, {"form": "in place of Cu, 2.2 Å from the plane", "such_places_per_nm2": 0.93, "r²SCAN": {"site_without_the_guest": {"neighbours": "8 Al at a mean 2.51 Å, 1 Cu at a mean 2.43 Å and 3 O at a mean 3.39 Å", "Voronoi_volume_A3": 12.6}, "guest_to_neighbours_A": {"Al": [2.44, 2.5, 2.53, 2.56, 2.56, 2.56, 2.68, 2.72], "Cu": [2.55]}, "guest_Voronoi_volume_A3": 13.6, "largest_move_of_the_host_A": 0.43, "guest_Bader_charge_e": -3.7, "guest_Hirshfeld_moment_muB": 0.0, "segregation_energy_eV": -0.26}}, {"form": "in place of Cu, 2.9 Å from the plane (the tightest site)", "such_places_per_nm2": 0.93, "r²SCAN": {"site_without_the_guest": {"neighbours": "1 Cu at a mean 2.30 Å, 8 Al at a mean 2.48 Å and 2 O at a mean 3.10 Å", "Voronoi_volume_A3": 11.6}, "guest_off_that_site_A": 1.22, "guest_to_neighbours_A": {"Al": [2.43, 2.57, 2.61, 2.76, 2.78, 2.9, 2.95, 2.98, 3.01], "Cu": [2.51, 3.11, 3.13]}, "guest_Voronoi_volume_A3": 15.5, "largest_move_of_the_host_A": 1.88, "guest_Hirshfeld_moment_muB": 0.0, "segregation_energy_eV": 0.05}}], "lowest_form": {"segregation_energy_eV": {"r²SCAN": -1.22, "PBEsol": -1.13, "RPBE": -1.01}, "agreement": "The methods agree on the sign. In r²SCAN, PBEsol and RPBE the interface binds the guest. They span 0.21 eV, or 17% of the largest."}, "cohesion": {"method": "The cell is parted between its two materials by 13 Å of vacuum, with a dipole correction, and relaxed. The change in the work of separation is the guest's energy on the faces less that in its lowest form at the interface (Rice and Wang's measure), so a positive one strengthens it and a negative one embrittles it. This is ideal brittle parting, with no plasticity, and it matters only as far as the guest gathers there. r²SCAN relaxed 2 of the potential's forms on the faces. The two materials stay joined at the cell's second interface.", "lab_check": "This sort missed its lab check, of the sign of a guest's effect on adhesion. With the guest in the lowest form that counted on either face, r²SCAN (in some cases r²SCAN+rVV10) had the right sign in 12 of 13 cases where it lowers a measured adhesion, and in 6 of 11 where it raises one (3 of 11 before we found values on oxides' faces unsound, and stopped counting them). With the guest kept on the wire's face those were 9 of 13 and 9 of 11. Most of the measurements are loose, and a bare face can be far more reactive than a real one.", "doubts": ["The bare oxygen-rich face is far more reactive than a real one, and the lowest way of pairing its oxygens wasn't searched for.", "Some of these results are doubtful; see the notes after them."], "with_the_guest_on_the_face_of_the_wire": {"form": "in place of Cu, 0.8 Å beneath the outermost plane of the face of CuAl2, though open to the vacuum", "r²SCAN": {"site_without_the_guest": {"neighbours": "1 Cu at a mean 2.47 Å and 8 Al at a mean 2.55 Å", "Voronoi_volume_A3": 14.1}, "guest_to_neighbours_A": {"Al": [2.54, 2.54, 2.56, 2.58, 2.64, 2.64, 2.66, 2.66], "Cu": [2.65]}, "largest_move_of_the_host_A": 0.54, "guest_Bader_charge_e": -2.96, "guest_Hirshfeld_moment_muB": 0.0, "change_in_work_function_eV": 0.13}, "PBEsol": {"guest_Hirshfeld_moment_muB": 0.0}, "RPBE": {"guest_Hirshfeld_moment_muB": 0.0}, "at_this_coverage": {"r²SCAN": {"J_m2": 0.11, "percent_of_the_clean_work": 1.8}}}, "with_the_guest_on_the_face_of_the_other_material": "No value is given. That parting may be the easier one.", "notes_on_the_results": {"doubts": ["In r²SCAN, PBEsol and RPBE, on the faces, the cell without the guest is magnetic, and the guest can change its moments.", "The clean CuAl2 parts more easily within itself, so this isn't where the joint would break, and its own atoms may also gain by staying on the other face.", "So its faces are metastable, and the value of a guest that disturbs them is unsure by up to about 2.6 eV."]}}, "structure": {"about": "The lowest form at the interface, relaxed in r²SCAN, in Å, from the guest outwards. The interface is normal to z.", "cell": [[6.001, 6.001, 0.0], [-12.001, 6.001, 0.0], [0.117, 0.661, 22.618]], "atoms": "Mo 0.00 0.00 0.00; Al 1.65 1.48 1.14; Al -1.97 -1.30 0.99; Al -1.55 1.38 1.57; Al 1.84 -0.97 -1.58; Al 1.76 -1.45 1.35; Al 0.72 2.09 -1.46; Al -2.11 1.11 -1.19; Cu -0.23 0.06 -2.67; Al -1.19 -1.90 -1.54; O -1.56 -2.77 2.24; O 1.01 -2.87 2.42; O -0.42 -1.04 3.86; O 1.37 3.05 2.28; O -1.15 3.08 2.36; Cu 2.68 -3.04 -0.38; O -2.52 1.02 3.04; Cu 2.85 3.00 -0.48; Si -0.34 -2.54 3.30; Al 3.76 1.04 -1.66; Al 0.73 -3.85 -1.67; Al -4.13 0.81 0.71; Al 1.82 0.96 -3.84; O 0.29 1.53 4.08; O 3.32 -1.54 2.40; Si 0.15 2.96 3.35; Al -1.27 2.06 -3.77; Al -1.37 3.99 -1.52; Al 0.76 -1.94 -3.97; Al -4.09 -0.81 -1.72; Al -2.31 -0.86 -3.92; Al 1.33 -4.27 1.19; Cu -3.44 3.16 0.02; Al 4.29 1.82 1.00; Si 0.00 0.15 4.87; Al -1.69 4.42 1.20; Cu 2.79 -2.97 -2.77; Al -4.58 -1.74 0.86; Cu -0.29 0.03 -5.07; Cu -3.36 2.98 -2.51; Cu -3.24 -2.94 -2.78; Al 4.68 -1.83 -1.42; Al 4.43 -2.55 1.19; Al 3.70 -0.93 -3.93; Si -3.98 1.25 3.62; Al 0.67 3.95 -3.87; Al -1.18 -3.82 -3.95; O -5.04 1.05 2.39; O 1.35 -0.36 5.59; O -0.36 -3.55 4.55; Si 4.54 -1.18 3.43; Cu 5.80 0.35 -0.21; Al -4.30 1.00 -3.89; O 4.32 0.29 4.06; Al -5.46 2.05 -1.37; O 0.12 4.17 4.39; O -1.16 0.45 5.95; Cu -6.17 -0.27 -0.30; Cu 5.78 0.07 -2.70; O 5.76 -1.49 2.38; Al 0.86 1.92 -6.08; O -4.29 0.22 4.82; Al 3.76 -5.06 -1.49; Cu 2.76 -2.92 -5.17; O -4.27 2.73 4.20; Al 1.80 -5.00 -3.93; Cu -3.28 3.01 -4.95; Al -1.37 -1.88 -6.32; Cu -3.24 -2.93 -5.16; Al -2.30 1.04 -6.28; Al -2.35 5.10 -3.86; Al 1.61 -1.00 -6.55; Cu -6.28 -0.01 -2.73; O 3.33 -4.43 4.20; Al -6.68 1.13 1.59; O 4.70 -2.24 4.64; O -2.37 2.84 5.99; Si 1.84 -1.45 6.69; O 2.58 -2.73 6.03; Al -1.18 3.83 -5.99; Al 0.66 -3.80 -6.14; Si 4.87 1.24 5.28; Si -1.85 1.58 6.88; Al 3.62 1.06 -6.28; Al 7.14 -1.11 1.28; Al 4.78 -3.96 -3.93; Si -3.58 3.67 5.30; O -3.08 5.00 4.53; Si 3.86 -3.42 5.35; Si 3.07 -5.82 3.45; O 3.70 1.84 6.21; O -3.89 -2.06 6.04; Al -4.23 -0.92 -6.11; Si -5.00 -1.04 5.50; Cu 5.67 0.09 -5.12; Cu -0.37 0.11 -7.63; O 0.56 -2.11 7.40; Al 6.61 -2.05 -3.75; Al 7.74 -0.87 -1.44; O -7.67 -0.19 2.47; Al 4.70 -1.87 -6.42; O 7.82 0.33 2.39; O 2.85 -0.66 7.66; Si 2.93 3.00 7.06; O -0.75 2.17 7.91; Cu -6.34 0.05 -5.26; O -3.06 0.83 7.65; O -2.02 -2.08 7.87; Al -5.40 2.20 -6.17; O 5.91 0.35 6.12; Cu 0.09 -2.51 -8.15; Al -0.33 2.61 -8.15; Cu 1.83 1.17 -8.32; O 1.87 2.32 8.08; Cu 2.69 -3.06 -7.66; Cu -3.31 3.04 -7.43; Al 3.57 -5.02 -6.25; Si -0.56 -2.00 8.55; O -4.62 4.13 6.43; O -6.01 -0.54 6.65; Si 0.46 2.59 8.84; O -0.24 -0.58 9.29; Al -4.05 0.32 -8.38; Al 3.64 -0.47 -8.57; Cu -2.14 1.47 -9.03; Cu -1.98 -3.68 -8.53; Cu 5.76 0.40 -7.58; Al -1.72 -1.13 -9.31; Si 4.04 -0.93 8.72; O 5.33 -1.51 7.92; Si 6.52 -0.72 7.16; Al 7.65 -1.02 -6.05; O -7.23 1.79 6.40; Si -4.01 1.17 8.93; Si -6.66 0.70 7.46; Cu -6.04 -0.96 -7.97; Al 1.68 -1.82 -9.76; O -0.43 -3.19 9.60; O -5.53 1.38 8.39; O 0.34 4.12 9.33; Al -4.09 -2.42 -9.13; O -3.31 2.47 9.57; O 0.42 1.75 10.27; O 4.58 0.41 9.40; O 3.42 -1.96 9.78; Si -0.01 0.18 10.69; Al 0.52 -4.39 -9.74; Al 4.45 -2.98 -9.34; O -4.03 -0.01 10.04; Al -4.93 2.90 -9.20; Al -1.54 4.34 -9.93; O 7.49 0.14 8.12; Al 1.79 1.29 -10.83; O -1.38 -0.69 -10.99; O 1.27 -0.64 -11.08; O 2.68 -4.45 9.98; Cu 5.84 -0.99 -9.58; O -2.16 2.89 -10.84; O -7.88 0.11 8.33; O 1.44 3.22 -10.92; O 1.69 -3.37 -10.86; Si 4.80 1.64 10.42; O 3.37 2.10 10.92; Cu -5.93 0.71 -9.98; Si 3.09 -3.15 10.81; Cu -7.90 0.63 -8.58; Al 8.08 -0.60 -8.57; Si -5.12 -1.06 10.63; O -3.46 4.98 10.19; Si -3.36 3.49 10.83; O -4.74 2.39 -10.90; O 4.22 -3.98 -10.82; O 5.72 0.62 -11.00; Si 8.72 0.18 9.16; O -6.44 -0.96 -11.22"}, "run_times": ["relaxations with the learned potential PET-MAD, which propose the guest's sites, 3 runs (96 to 175 atoms): 65 to 483 s each on 16 vCPUs (AMD EPYC, Intel Xeon).", "r²SCAN relaxation, 7 runs (96 to 175 atoms): 90 to 848 s each on 8 vCPUs (AMD EPYC, AMD EPYC 9755, Intel Xeon, Intel Xeon 6975P-C).", "r²SCAN single point, with a search for lower electronic states, in the DFT code (96 atoms): 303 s on 8 vCPUs (AMD EPYC).", "r²SCAN single point, with a search for lower electronic states, in the DFT code (96 atoms): 403 s on 16 vCPUs (Intel Xeon).", "PBEsol stresses of the perfect crystal, for its lattice, in the DFT code (6 atoms): 51 s on 16 vCPUs (AMD EPYC).", "PBEsol single point, with a search for lower electronic states, in the DFT code, 2 runs (96 atoms): 140 to 229 s each on 8 vCPUs (AMD EPYC, AMD EPYC 9755).", "RPBE stresses of the perfect crystal, for its lattice, in the DFT code (6 atoms): 49 s on 16 vCPUs (AMD EPYC).", "RPBE single point, with a search for lower electronic states, in the DFT code, 2 runs (96 atoms): 136 to 277 s each on 8 vCPUs (AMD EPYC, AMD EPYC 9755).", "r²SCAN relaxation, 6 runs (175 atoms): 437 to 993 s each on 16 vCPUs (AMD EPYC, AMD EPYC 9755, Intel Xeon).", "r²SCAN single point, with a search for lower electronic states, in the DFT code, 9 runs (175 atoms): 35 to 119 s each on one H100.", "PBEsol single point, with a search for lower electronic states, in the DFT code, 2 runs (175 atoms): 31 to 58 s each on one H100.", "PBEsol single point, with a search for lower electronic states, in the DFT code, 2 runs (175 atoms): 20 to 58 s each on one H200.", "RPBE single point, with a search for lower electronic states, in the DFT code, 3 runs (175 atoms): 29 to 65 s each on one H100.", "r²SCAN relaxation (175 atoms): 36 s on one H200.", "r²SCAN relaxation, 4 runs (175 atoms): 36 to 45 s each on one H100.", "RPBE single point, with a search for lower electronic states, in the DFT code (175 atoms): 57 s on one H200."]}